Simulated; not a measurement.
{"formula": "Tl2PuGeTe4", "space_group": "P2/m", "property": "relaxed structure and formation energy", "method": {"name": "r²SCAN+rVV10", "program": "dft", "known_error": "On compounds of Pa to Cm in our tests, with or without rVV10, it missed over 50 measured formation enthalpies by 0.07 to 0.08 eV per atom and 147 volumes by 2.2% on average."}, "notes": ["A learned potential took the relaxation's first steps, and DFT finished it. No distortion of lower symmetry was looked for, except any that an order of spins or orbitals brings, so the crystal may be unstable against one.", "The values with spin–orbit coupling rest on a further run, with no atom moved and the spins started along c. All the others leave it out. With Pa to Cm we haven't tested the coupling's effect on the formation energy against measurement, and it can differ much between functionals and between programs.", "The hull is built from a list of measured and predicted phases of these elements, in the same method. Most of those were relaxed by a learned potential and then loosely by DFT, which in a few left the potential's cell as it was.", "In our tests the cohesive energies of Th to Cm missed by up to 1 eV per atom.", "Without spin–orbit coupling, which lowers free atoms of Tl, Pb, Bi and Po, the cohesive energy is too high.", "The density takes Pu's mass number as 244.", "A label such as Tl1 counts that element's sites, in the structure's order.", "Our list of phases has no other structure of this formula, so none was compared.", "A partly filled 5f shell has several states in r²SCAN, and a calculation can end in one that is up to 0.1 eV per atom above the lowest, with another gap and another ranking of the magnetic orders. In our tests, r²SCAN's volumes for metals with moments on plutonium ran from 6% too small to 10% too large.", "The moments on plutonium are the spins alone, without the orbital moment, which opposes the spin and is usually as large or larger. The real moments on plutonium, and their order, may be quite different, and in many such metals they vanish. With five 5f electrons plutonium's real moment is about 1 μB at most, and with six it is zero, so a larger spin here doesn't mean a larger real moment.", "Plutonium has no stable isotope, so this crystal is radioactive.", "Its two gaps alone don't show whether spin–orbit coupling has inverted the bands.", "r²SCAN+rVV10 can give a metal moments that are too large, or that the real one lacks, and can choose the wrong order."], "caution": "Some of these results are doubtful; see the notes after them.", "values": {"formation_energy_eV_per_atom": -0.56, "energy_above_hull_meV_per_atom": 70, "cohesive_energy_eV_per_atom": 3.37, "band_gap_eV": 0.0, "states_at_fermi_level_per_eV_per_atom": 0.14, "unenhanced_sommerfeld_coefficient_mJ_per_K2_per_mol_of_atoms": 0.32, "density_g_per_cm3": 7.78, "volume_Å3_per_atom": 32.96, "magnetic_order": "antiferromagnetic", "kind_of_order_is_decided_in_this_method": true, "net_moment_μB_per_formula_unit": 0.0, "formation_energy_with_spin_orbit_eV_per_atom": -0.532, "band_gap_with_spin_orbit_eV": 0.18, "dimensions_of_bonding": 3, "is_polar": false, "nearest_neighbours_Å": {"Ge–Te": 3.0, "Pu–Te": 3.03, "Tl–Te": 3.38}, "neighbours": {"Tl1": "6 Te (2 at 3.40 and 4 at 3.43 Å) [TlTe₆ octahedron, angles 80 to 100°]", "Tl2": "6 Te (4 at 3.38 and 2 at 3.39 Å) [TlTe₆ octahedron, angles 81 to 99°]", "Pu": "6 Te (2 at 3.03 and 4 at 3.07 Å) [PuTe₆ octahedron, angles 86 to 94°]", "Ge": "6 Te (2 at 3.00 and 4 at 3.03 Å) [GeTe₆ octahedron, angles 86 to 94°]", "Te1": "1 Ge at 3.00 Å, 2 Pu at 3.07 Å and 3 Tl (2 at 3.38 and 1 at 3.40 Å)", "Te2": "2 Ge at 3.03 Å, 1 Pu at 3.03 Å and 3 Tl (1 at 3.39 and 2 at 3.43 Å)"}, "lowest_mixture_of_other_formulas": [{"formula": "Tl3GeTe3", "space_group": "P-1", "share_of_atoms": 0.583, "formation_energy_eV_per_atom": -0.284, "structure_is_from": "the Materials Project"}, {"formula": "PuTe2", "space_group": "P4/nmm", "share_of_atoms": 0.375, "formation_energy_eV_per_atom": -1.239, "structure_is_from": "the Materials Project"}, {"formula": "Ge", "share_of_atoms": 0.042}], "energy_above_that_mixture_meV_per_atom": 70}, "structure": {"cell": {"a": 7.675, "b": 4.416, "c": 8.165, "beta": 107.67}, "sites": [["Tl", "1a", 0, 0, 0], ["Tl", "1e", 0.5, 0.5, 0], ["Pu", "1f", 0, 0.5, 0.5], ["Ge", "1g", 0.5, 0, 0.5], ["Te", "2m", 0.2432, 0, 0.7139], ["Te", "2n", 0.2658, 0.5, 0.2909]], "relaxed_in": "r²SCAN+rVV10", "before_relaxation": {"source": "a calculated one from the Alexandria database", "space_group": "P2/m", "cell": {"a": 7.784, "b": 4.446, "c": 8.265, "beta": 107.6}, "sites": [["Tl", "1a", 0, 0, 0], ["Tl", "1e", 0.5, 0.5, 0], ["Pu", "1f", 0, 0.5, 0.5], ["Ge", "1g", 0.5, 0, 0.5], ["Te", "2m", 0.2403, 0, 0.7088], ["Te", "2n", 0.2667, 0.5, 0.2954]]}}, "notes_on_the_results": {"notes": ["The states at the Fermi level are averaged over about 0.1 eV. Its bands overlap so little that this average may be what gives it most of them, so they and the Sommerfeld coefficient are only rough.", "Through its 6 Te, Tl1 shares edges with 6 Tl, 4 Pu and 2 Ge, and corners with 6 Ge. Through its 6 Te, Tl2 shares edges with 6 Tl, 2 Pu and 4 Ge, and corners with 6 Pu. Through its 6 Te, Pu shares edges with 6 Tl, 2 Pu and 4 Ge, and corners with 6 Tl. Through its 6 Te, Ge shares edges with 6 Tl, 4 Pu and 2 Ge, and corners with 6 Tl.", "The formation energy is relative to hcp Tl, distorted δ-Pu (not its usual form, antiferromagnetic in r²SCAN+rVV10, unlike the real metal), diamond Ge and trigonal Te.", "Any gap is under 0.05 eV, as the valence and conduction bands touch or nearly do. DFT can miss strong correlation in the 5f bands of plutonium, so the real states at the Fermi level may be quite different.", "Its bands, in r²SCAN+rVV10, touch or overlap only slightly, and that functional can close a real gap."]}, "run_times": {"relaxation_and_ground_state": ["The learned potential PET-OMat, first guess at the structure, which DFT may not use (8 atoms): 13 s on 4 vCPUs (AMD EPYC).", "r²SCAN+rVV10 single point (8 atoms, 36 k-points, spin-polarised): 2.0 min on 4 vCPUs (Intel Xeon).", "r²SCAN+rVV10 single point, 14 runs (spin-polarised, light settings): from 65 s (16 atoms, 70 k-points) to 5.0 min (32 atoms, 30 k-points) on 16 vCPUs (Intel Xeon), summing to 29 min.", "r²SCAN+rVV10 relaxation, 6 runs (spin-polarised): from 4.0 min (8 atoms, 144 k-points, 7 steps) to 23 min (32 atoms, 36 k-points, 5 steps) on 16 vCPUs (Intel Xeon), summing to 68 min.", "r²SCAN+rVV10 relaxation (16 atoms, 72 k-points, spin-polarised, 12 steps): 46 min on 32 vCPUs (Intel Xeon).", "r²SCAN+rVV10 relaxation, with its SCF unconverged (16 atoms, 72 k-points, spin-polarised): 7.3 min on 16 vCPUs (Intel Xeon).", "r²SCAN+rVV10 single point with band energies, 2 runs (16 atoms, 192 k-points, spin-polarised): 8.4 min (bands at 37 k-points) and 8.5 min (bands at 144 k-points) on 16 vCPUs (Intel Xeon).", "r²SCAN+rVV10 single point with density of states (16 atoms, 48 k-points, 384-point k-mesh for the density of states, spin-polarised): 2.5 min on 16 vCPUs (Intel Xeon).", "r²SCAN+rVV10+SOC single point with density of states (16 atoms, 48 k-points, 384-point k-mesh for the density of states): 32 min on 16 vCPUs (Intel Xeon).", "r²SCAN+rVV10+SOC single point with band energies, 2 runs (16 atoms, 48 k-points): 14 min (bands at 12 k-points) and 57 min (with a search for the band edges over many further k-points) on 16 vCPUs (Intel Xeon).", "Together these used 85 vCPU-hours."]}}